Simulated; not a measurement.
{"material": "Ccce AuSn₄(001) on C2/m Sr₂Ru₃O₁₀(100)", "family": "joints between two conductors", "design": {"substrate": "Sr2Ru3O10", "film": "AuSn4", "fit": 1}, "method": "One abrupt interface between two stoichiometric slabs in vacuum, at 0 K, with the film strained to the substrate. Indices are on the axes of each space group's standard setting. Each crystal was relaxed beforehand in r²SCAN+rVV10 in VASP. The learned potential PET-MAD ranked its faces and endings, and with D3 chose the arrangement, and but for magnetic metals and some other magnets set the film's thinning and inner displacements and each slab's far face, which DFT holds as they are. r²SCAN+rVV10 in our DFT code (PAW, 480 eV, dipole correction) relaxed up to 6 Å on each side of the interface, and the same atoms of each slab alone, for up to three pairs of endings. The values are those of the pair with the highest work of separation less the cost of its two cuts, which is the potential's less what the bare slabs gain in DFT.", "check_against_measurements": {"summary": "The works were compared with published values for 30 pairs. The 6 pairs of solid elements, whose values rest on estimated surface energies, were 0.27 J/m² off (root mean square), but the 24 of a metal on a carbide, nitride or boride, mostly measured as liquid drops and then raised by 28% (the median by which the solid metals' calculated surface energies exceed their liquids' measured surface tensions), were 1.3 J/m² too high on average, and their differences hardly beat predicting none (1.15 against 1.26 J/m²). The work functions of 41 faces, nearly all of elements, were 0.31 eV off, and 0.11 eV too low on average. Works between other compounds, and the distance, are unchecked. About a fifth of the library was added after this comparison: most of its magnets, ordered alloys and semimetals, every crystal of over 24 atoms, and those with Pr, Nd or a noble gas.", "properties": {"work of separation": {"bar": "missed, with an error in a change of 1.18 J/m², against a bar of 0.45 and 1.44 for predicting no change", "least_change_taken_as_resolved": "1.45 J/m²"}, "contact potential": {"bar": "missed, with an error in a change of 0.41 eV, against a bar of 0.30 and 0.82 for predicting no change", "least_change_taken_as_resolved": "0.45 eV"}}}, "warnings": ["Nothing tests how far the two crystals would react in time, or whether this interface could be grown. Other faces, endings or oxygen contents can give very different values."], "substrate": {"formula": "Sr2Ru3O10", "space_group": "C2/m", "lattice_lengths_A": [11.014, 5.528, 6.541], "face": "(100)", "cells_in_the_ending": 1, "outer_planes_before_relaxing": "SrO, O₂ at 0.5 Å, Ru₃O₄ at 1.9 Å", "on_the_relaxed_bare_face": "each element's outermost atom lies at a depth of 0.0 Å for O, 0.1 Å for Sr and 1.7 Å for Ru", "bare_work_function_eV": 4.15}, "film": {"formula": "AuSn4", "space_group": "Ccce", "lattice_lengths_A": [6.533, 11.803, 6.516], "face": "(001)", "cells_in_the_ending": 1, "outer_planes_before_relaxing": "Sn₂, Au at 1.1 Å, Sn₂ at 2.2 Å", "on_the_relaxed_bare_face": "each element's outermost atom lies at a depth of 0.0 Å for Sn and 1.4 Å for Au", "note": "The lattice lengths are the unstrained crystal's, and the bare levels the strained film's.", "bare_work_function_eV": 4.42}, "fit": "2 cells of AuSn₄(001) on 2 of Sr₂Ru₃O₁₀(100), with [1-10] along [001], in 72.3 Å² and 130 atoms; the film is strained by −1.4% and −4.9% in the plane and +3.4% along its normal", "values": {"work_of_separation_J_per_m2": 1.84, "shortest_distance_across_A": 2.04, "contact_potential_eV": 0.27}, "standard_errors": {}, "definitions": {"work_of_separation_J_per_m2": "The energy to part the interface into two relaxed slabs, with the film still strained.", "shortest_distance_across_A": "The shortest distance between an atom of the substrate and one of the film.", "contact_potential_eV": "The film's work function less the substrate's, on the bare faces that join."}, "search": ["the learned potential PET-MAD, with D3's dispersion, relaxed 32 placings, and has a work of separation of 1.87 J/m² for this one", "Sr₂Ru₃O₁₀ ends, before relaxing and in one cell of its face, in SrO, O₂ at 0.5 Å, Ru₃O₄ at 1.9 Å", "AuSn₄ ends, before relaxing and in one cell of its face, in Sn₂, Au at 1.1 Å, Sn₂ at 2.2 Å"], "other_endings": [], "bonding": "shortest distance across 2.04 Å (Sn–O, the film's atom first); contacts within 1.17 times their covalent radii and 0.7 Å of both atoms' shortest: Sn–O 13.8 per nm² at 2.04–2.24 Å, Au–Sr 2.8 per nm² at 3.39–3.42 Å, Sn–Sr 1.4 per nm² at 3.89 Å", "structure": {"cell_A": [[0.0, 6.541, 0.0], [-11.057, 0.0, 0.0], [0.0, 0.0, 40.96]], "symbols": "Sr O O O O O Ru Ru Ru O O O O O Sr Sr O O O O O Ru Ru Ru O O O O O Sr Sr O O O O O Ru Ru Ru O O O O O Sr Sr O O O O O Ru Ru Ru O O O O O Sr Sr O O O O O Ru Ru Ru O O O O O Sr Sr O O O O O Ru Ru Ru O O O O O Sr Sn Sn Au Sn Sn Sn Sn Au Sn Sn Sn Sn Au Sn Sn Sn Sn Au Sn Sn Sn Sn Au Sn Sn Sn Sn Au Sn Sn Sn Sn Au Sn Sn Sn Sn Au Sn Sn", "substrate_atoms": 90, "positions_from_the_learned_potential_A": [[-2.76, 2.15, 6.68], [-11.04, 2.2, 6.54], [-11.05, 6.14, 6.79], [-2.76, 6.13, 6.99], [-1.36, 3.98, 8.01], [-4.15, 3.98, 8.01], [-5.52, 2.69, 8.26], [-4.27, 5.96, 8.23], [-1.24, 5.96, 8.22], [-4.11, 1.33, 8.55], [-1.4, 1.33, 8.54], [-2.76, 5.72, 9.38], [-5.52, 5.77, 9.7], [-5.52, 2.8, 10.07], [-2.76, 3.21, 10.11], [-5.53, 0.8, 11.71], [-2.76, 1.26, 11.72], [-2.76, 4.65, 12.11], [-5.53, 4.7, 12.37], [-4.14, 2.65, 13.48], [-1.39, 2.65, 13.48], [-2.76, 1.33, 13.57], [-1.5, 4.6, 13.57], [-4.03, 4.6, 13.57], [-1.39, 0.0, 13.67], [-4.14, 0.0, 13.67], [0.0, 4.49, 14.77], [-2.76, 4.54, 15.04], [-2.76, 1.4, 15.42], [0.0, 1.85, 15.43], [-2.74, 5.99, 16.98], [-0.07, 6.27, 16.96], [-11.05, 3.46, 17.52], [-2.75, 3.62, 17.8], [-1.37, 1.4, 18.67], [-4.12, 1.37, 18.7], [-5.51, 0.04, 18.7], [-4.24, 3.29, 19.0], [-1.24, 3.32, 18.98], [-4.21, 5.3, 19.56], [-1.27, 5.32, 19.55], [-2.74, 3.15, 20.28], [-5.53, 3.19, 20.62], [-5.58, 0.37, 21.04], [-2.73, 0.74, 20.53], [-8.28, 2.15, 6.68], [-5.52, 2.2, 6.54], [-5.52, 6.14, 6.79], [-8.29, 6.13, 6.99], [-6.89, 3.98, 8.01], [-9.68, 3.98, 8.01], [-11.05, 2.69, 8.26], [-9.8, 5.96, 8.23], [-6.77, 5.96, 8.22], [-9.64, 1.33, 8.55], [-6.93, 1.33, 8.54], [-8.28, 5.72, 9.38], [-11.05, 5.77, 9.7], [-11.05, 2.8, 10.07], [-8.29, 3.21, 10.11], [0.0, 0.8, 11.71], [-8.29, 1.26, 11.72], [-8.29, 4.65, 12.11], [0.0, 4.7, 12.37], [-9.66, 2.65, 13.48], [-6.92, 2.65, 13.48], [-8.29, 1.33, 13.57], [-7.03, 4.6, 13.57], [-9.56, 4.6, 13.57], [-6.92, 0.0, 13.67], [-9.66, 0.0, 13.67], [-5.53, 4.49, 14.77], [-8.29, 4.54, 15.04], [-8.29, 1.4, 15.42], [-5.53, 1.85, 15.43], [-8.28, 5.91, 16.99], [-5.43, 6.26, 16.96], [-5.49, 3.43, 17.53], [-8.26, 3.46, 17.71], [-6.87, 1.34, 18.72], [-9.67, 1.36, 18.68], [-11.03, 0.07, 18.7], [-9.76, 3.32, 18.94], [-6.78, 3.31, 18.96], [-9.67, 5.29, 19.19], [-6.87, 5.27, 19.2], [-8.28, 3.08, 20.18], [-11.0, 3.24, 20.58], [-10.96, 0.45, 20.98], [-8.28, 0.34, 20.46], [-2.29, 0.19, 34.42], [-3.12, 3.55, 34.41], [-11.0, 0.23, 33.03], [-9.76, 2.67, 32.31], [-6.7, 1.06, 32.31], [-1.59, 0.95, 30.95], [-3.81, 2.78, 30.96], [-8.23, 1.86, 29.94], [-10.84, 2.02, 28.79], [-5.61, 1.71, 28.79], [-2.56, 0.38, 27.66], [-2.85, 3.35, 27.67], [-10.99, 0.19, 26.52], [-9.85, 2.58, 25.61], [-6.62, 1.13, 25.58], [-1.58, 0.98, 24.31], [-3.81, 2.81, 24.28], [-8.27, 1.83, 23.48], [-10.69, 2.0, 22.31], [-5.84, 1.94, 22.33], [-7.82, 3.46, 34.42], [-8.65, 0.28, 34.41], [-5.47, 3.5, 33.03], [-4.23, 5.94, 32.31], [-1.17, 4.33, 32.31], [-7.12, 4.22, 30.95], [-9.34, 6.05, 30.96], [-2.7, 5.13, 29.94], [-5.32, 5.29, 28.79], [-0.09, 4.98, 28.79], [-8.08, 3.66, 27.66], [-8.38, 0.08, 27.67], [-5.48, 3.52, 26.48], [-4.34, 5.9, 25.46], [-1.08, 4.38, 25.47], [-6.99, 4.41, 24.1], [-9.53, 5.83, 24.1], [-2.71, 5.2, 23.26], [-4.93, 5.03, 21.63], [-0.48, 5.08, 21.63]], "relaxed_positions_A": [[-2.76, 2.15, 6.68], [-11.04, 2.2, 6.54], [-11.05, 6.14, 6.79], [-2.76, 6.13, 6.99], [-1.36, 3.98, 8.01], [-4.15, 3.98, 8.01], [-5.52, 2.69, 8.26], [-4.27, 5.96, 8.23], [-1.24, 5.96, 8.22], [-4.11, 1.33, 8.55], [-1.4, 1.33, 8.54], [-2.76, 5.72, 9.38], [-5.52, 5.77, 9.7], [-5.52, 2.8, 10.07], [-2.76, 3.21, 10.11], [-5.53, 0.8, 11.71], [-2.76, 1.26, 11.72], [-2.76, 4.65, 12.11], [-5.53, 4.7, 12.37], [-4.14, 2.65, 13.48], [-1.39, 2.65, 13.48], [-2.76, 1.33, 13.57], [-1.5, 4.6, 13.57], [-4.03, 4.6, 13.57], [-1.39, 0.0, 13.67], [-4.14, 0.0, 13.67], [0.0, 4.49, 14.77], [-2.76, 4.54, 15.04], [-2.76, 1.4, 15.42], [0.0, 1.85, 15.43], [-2.75, 6.0, 16.99], [-0.06, 6.28, 16.93], [-11.04, 3.41, 17.49], [-2.76, 3.63, 17.8], [-1.37, 1.36, 18.71], [-4.12, 1.34, 18.76], [-5.5, 0.03, 18.69], [-4.25, 3.28, 19.0], [-1.23, 3.3, 18.97], [-4.2, 5.28, 19.56], [-1.27, 5.29, 19.55], [-2.74, 3.11, 20.26], [-5.52, 3.17, 20.63], [-5.58, 0.33, 21.02], [-2.71, 0.7, 20.55], [-8.28, 2.15, 6.68], [-5.52, 2.2, 6.54], [-5.52, 6.14, 6.79], [-8.29, 6.13, 6.99], [-6.89, 3.98, 8.01], [-9.68, 3.98, 8.01], [-11.05, 2.69, 8.26], [-9.8, 5.96, 8.23], [-6.77, 5.96, 8.22], [-9.64, 1.33, 8.55], [-6.93, 1.33, 8.54], [-8.28, 5.72, 9.38], [-11.05, 5.77, 9.7], [-11.05, 2.8, 10.07], [-8.29, 3.21, 10.11], [0.0, 0.8, 11.71], [-8.29, 1.26, 11.72], [-8.29, 4.65, 12.11], [0.0, 4.7, 12.37], [-9.66, 2.65, 13.48], [-6.92, 2.65, 13.48], [-8.29, 1.33, 13.57], [-7.03, 4.6, 13.57], [-9.56, 4.6, 13.57], [-6.92, 0.0, 13.67], [-9.66, 0.0, 13.67], [-5.53, 4.49, 14.77], [-8.29, 4.54, 15.04], [-8.29, 1.4, 15.42], [-5.53, 1.85, 15.43], [-8.27, 5.91, 17.01], [-5.43, 6.28, 16.95], [-5.5, 3.39, 17.52], [-8.25, 3.47, 17.7], [-6.88, 1.32, 18.76], [-9.65, 1.32, 18.71], [-11.04, 0.04, 18.67], [-9.77, 3.28, 18.94], [-6.76, 3.28, 18.97], [-9.68, 5.27, 19.15], [-6.87, 5.27, 19.17], [-8.28, 3.12, 20.15], [-11.01, 3.19, 20.56], [-10.97, 0.4, 20.94], [-8.28, 0.23, 20.46], [-2.32, 0.17, 34.36], [-3.15, 3.54, 34.36], [-11.03, 0.22, 32.98], [-9.79, 2.66, 32.25], [-6.73, 1.05, 32.26], [-1.62, 0.93, 30.9], [-3.84, 2.77, 30.91], [-8.26, 1.85, 29.89], [-10.88, 2.01, 28.74], [-5.65, 1.7, 28.74], [-2.59, 0.37, 27.61], [-2.89, 3.34, 27.62], [-11.02, 0.2, 26.48], [-9.85, 2.6, 25.55], [-6.67, 1.12, 25.55], [-1.59, 0.95, 24.26], [-3.81, 2.74, 24.24], [-8.28, 1.84, 23.44], [-10.69, 1.96, 22.28], [-5.87, 1.89, 22.3], [-7.85, 3.44, 34.36], [-8.68, 0.27, 34.36], [-5.5, 3.49, 32.98], [-4.26, 5.93, 32.25], [-1.2, 4.32, 32.26], [-7.15, 4.2, 30.9], [-9.37, 6.04, 30.91], [-2.74, 5.12, 29.89], [-5.35, 5.28, 28.74], [-0.12, 4.97, 28.74], [-8.11, 3.64, 27.61], [-8.41, 0.06, 27.62], [-5.51, 3.51, 26.4], [-4.36, 5.89, 25.43], [-1.11, 4.36, 25.46], [-7.01, 4.41, 24.01], [-9.51, 5.84, 24.08], [-2.7, 5.14, 23.24], [-4.89, 5.0, 21.63], [-0.47, 5.04, 21.63]], "largest_force_eV_per_A": 0.013}, "run_times": ["structure search with the learned potential PET-MAD and D3 (130 atoms): 424 s on 16 vCPUs (AMD EPYC).", "r²SCAN+rVV10 relaxation of a slab in our DFT code, 3 runs (40 to 130 atoms): 41 to 742 s each on 16 vCPUs (AMD EPYC).", "r²SCAN+rVV10 single point of a slab in our DFT code (130 atoms): 208 s on 60 vCPUs (Intel Xeon).", "r²SCAN+rVV10 single point of a slab in our DFT code, 2 runs (40 to 90 atoms): 83 to 99 s each on 16 vCPUs (AMD EPYC, Intel Xeon)."]}